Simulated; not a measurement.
{"formula": "CsEu(SeO4)2", "space_group": "R-3", "property": "refractive index and optical absorption", "method": {"name": "r²SCAN by independent particles, moved to HSE06's gap, without excitons, local fields, phonons or spin–orbit coupling", "program": "dft", "known_error": "We have no test on magnets, and in our tests on 54 other crystals with direct gaps over 1.2 eV, it missed the refractive index measured below the gap by 3% on average."}, "notes": ["Spin–orbit coupling, which is left out, splits a partly filled f shell, and may change the gap and this spectrum markedly.", "The onsets share the error of HSE06's gap. We have no test on trivalent europium, whose empty 4f level may set the gap, and in our tests on three chalcogenides of divalent europium, whose gaps start from 4f levels, HSE06 was 1 to 1.5 eV narrower than the measured gap.", "The remaining notes are on the crystal's structure and ground state.", "r²SCAN puts Eu's filled 4f levels too high, which narrows the gap of a compound of divalent Eu or closes it, and its volume can be 5% too small. It also binds trivalent Eu too weakly, by about 0.6 eV for each Eu atom beyond its usual error, in our test against measurement.", "Beside the open 4f shell of trivalent Ce, Eu or Yb, the gap in r²SCAN usually opens at the 4f levels, and was 4 to 8 times too narrow in our tests on five oxides.", "r²SCAN can choose the wrong magnetic order, or give one to a crystal that really has none."], "caution": "Some of these results are doubtful; see the notes after them.", "structure": {"cell": {"a": 5.451, "c": 26.057}, "sites": [["Cs", "3a", 0, 0, 0], ["Eu", "3b", 0, 0, 0.5], ["Se", "6c", 0, 0, 0.2406], ["O", "6c", 0, 0, 0.3026], ["O", "18f", 0.0226, 0.2952, 0.2186]], "relaxed_in": "r²SCAN", "starting_structure": "a guess, made by putting other elements into another crystal's structure, and relaxing or resizing it with learned potentials"}, "values": {"refractive_index_at_long_wavelengths": 1.63, "electronic_permittivity": 2.67, "refractive_index_at_589_nm": 1.66, "refractive_index_at_589_nm_by_polarisation": {"across c": 1.65, "along c": 1.68}, "birefringence_at_long_wavelengths": 0.026, "birefringence_at_589_nm": 0.033, "abbe_number": 28, "onset_of_direct_absorption_at_1_per_μm_eV": 3.4, "onset_above_band_gap_eV": 0.04, "onset_of_direct_absorption_at_10_per_μm_eV": 3.75, "direct_absorption_at_589_nm_per_μm": 0, "efficiency_of_an_ideal_solar_cell_0.5_μm_thick_by_direct_absorption_percent": 1.3}, "ground_state": {"method": "r²SCAN", "program": "dft", "energy_above_hull_meV_per_atom": 0, "magnetic_order": "ferromagnetic", "kind_of_order_is_decided_in_this_method": false}, "notes_on_the_results": {"notes": ["Every transition is moved up by 2.60 eV, which makes the least direct gap 3.37 eV, as in HSE06. That is also its band gap, to within 0.02 eV.", "The transition across r²SCAN's least direct gap, at Γ, is forbidden or nearly so: its Kane energy 2|p|²/m is under 0.01 eV. No transition at that point up to 3.0 eV higher has a mean Kane energy of 1 eV.", "The polarisations' onsets lie close together: their spread, from where one reaches 1 per μm to where all do, is 0.01 eV.", "Up to 10 eV, the mean ε₂, smoothed by 0.1 eV, has peaks of 1.5 at 3.8 eV, 0.27 at 5.1 eV and 3.0 at 9.5 eV.", "The shift exceeds the gap that it corrects, so the strength of the absorption near the edge is uncertain. Where that absorption is strong, the index is uncertain too, even at long wavelengths. In a magnet one shift for all transitions is crude, and those within an ion's own shell, which colour many such crystals, are missing. r²SCAN misplaces the f levels of Eu, so the transitions from or to them are unreliable.", "The remaining notes are on the crystal's structure and ground state.", "Its Eu has a moment of about 6 μB, which marks it as trivalent, or nearly so. The real trivalent ion has no moment in its ground state, since its orbital moment, which is left out here, cancels its spin. r²SCAN also puts its one empty majority-spin 4f level at or just above the Fermi level, which closes any real gap or makes it far too narrow.", "The magnetic order is undecided, since the lowest states are too close to rank with confidence."]}, "run_times": {"this_property": ["HSE06 single point with band energies (12 atoms, 32 k-points, bands at 2 k-points, spin-polarised): 42 s on 16 vCPUs (Intel Xeon).", "r²SCAN single point with independent-particle optics (12 atoms, 196 k-points, 113 bands, k·p interpolation between the k-points, spin-polarised): 34 s on 16 vCPUs (Intel Xeon).", "r²SCAN single point with independent-particle optics (12 atoms, 196 k-points, 1 k-point for the optics, 29 empty bands, spin-polarised): 28 s on 16 vCPUs (Intel Xeon).", "Together these used 28 vCPU-minutes."]}}